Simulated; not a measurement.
{"formula": "LaAg", "space_group": "Pm-3m", "property": "relaxed structure and ground state", "method": {"name": "PBE", "program": "dft", "in_general": "The crystal is relaxed with density functional theory in a plane-wave PAW code, using PBE, a GGA functional, with spin. DFT starts from a learned potential's guess (PET-MAD or PET-OMat) where that lies near the starting structure, and from the starting structure too where the guess goes far. A few collinear magnetic orders are tried wherever a moment survives, and the relaxation keeps the starting symmetry unless such an order lowers it. All this is at 0 K, for perfectly ordered crystals, without zero-point energy, spin–orbit coupling, a Hubbard U or long-range dispersion forces."}, "values": {"volume_Å3_per_atom": 28.12, "density_g_per_cm3": 7.29, "formation_energy_eV_per_atom": -0.266, "band_gap_eV": 0.0, "magnetic_order": "none"}, "structure": {"cell": {"a": 3.831}, "sites": [["La", "1a", 0, 0, 0], ["Ag", "1b", 0.5, 0.5, 0.5]], "relaxed_in": "PBE", "starting_structure": "a calculated one from the Materials Project", "before_relaxation": {"space_group": "Pm-3m", "cell": {"a": 3.811}, "sites": [["La", "1a", 0, 0, 0], ["Ag", "1b", 0.5, 0.5, 0.5]]}}, "notes_on_the_results": {"notes": ["Relaxed LaAg: space group Pm-3m, 2 atoms in the primitive cell, 28.12 Å³ per atom, 7.29 g/cm³", "Neighbours: La has 8 Ag at 3.32 Å and 6 La at 3.83 Å. Ag has 8 La at 3.32 Å [cube]. The shortest Ag–Ag distance is 3.83 Å.", "Formation energy: −0.266 eV per atom, from double hcp La (space group P6_3/mmc) and fcc Ag (space group Fm-3m).", "Magnetism: no moments. No lower state came from starting with parallel or opposed spins.", "Band gap (PBE): none, so it is a metal. The density of states at the Fermi level, averaged over about 0.1 eV, is 1.03 per eV per atom."]}, "run_times": {"this_calculation": ["The learned potential PET-MAD, first guess at the structure, which DFT may not use (2 atoms): 10 s on 4 vCPUs (AMD EPYC).", "PBE single point, 9 runs: from 1 s (2 atoms, 256 k-points, spin-polarised) to 7 s (4 atoms, 512 k-points, spin-polarised, light settings) on 4 vCPUs (AMD EPYC), summing to 27 s.", "PBE relaxation, 2 runs (2 atoms, 4 steps): 5 s (13×13×13 k-mesh) and 6 s (3,456 k-points) on 4 vCPUs (AMD EPYC).", "PBE single point with band energies (2 atoms, 864 k-points, bands at 140 k-points): 1 s on 4 vCPUs (AMD EPYC).", "Together these used 3.3 vCPU-minutes."]}}